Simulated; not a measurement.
{"formula": "PbHfS3", "space_group": "Pnma", "property": "relaxed structure and formation energy", "method": {"name": "r²SCAN", "program": "dft", "known_error": "On layered and molecular crystals in our tests, it missed measured formation enthalpies by 0.09 eV per atom on average, and without dispersion forces made volumes 4% too large. Its competing phases and elements may have used any of our builds. Put on one zero, their energies agreed within 0.13 meV per atom in nine of ten, but about one magnetic run in fifty ended in another state."}, "notes": ["A learned potential took the relaxation's first steps, and DFT finished it. No distortion of lower symmetry was looked for, except any that an order of spins or orbitals brings, so the crystal may be unstable against one.", "The values with spin–orbit coupling rest on a further run, with no atom moved. All the others leave it out. In our tests on four compounds of Pb, formation energies lay 0.12 eV per atom below measured enthalpies on average without the coupling, and 0.03 below with it.", "The hull is built from a list of measured and predicted phases of these elements, in the same method. Most of those were relaxed by a learned potential and then loosely by DFT, which in a few left the potential's cell as it was.", "In our tests the cohesive energies of 22 transition metals missed by 0.4 eV per atom on average, and a compound carries its elements' errors in proportion.", "Without spin–orbit coupling, which lowers free atoms of Tl, Pb, Bi and Po, the cohesive energy is too high.", "A label such as S1 counts that element's sites, in the structure's order.", "The formation energy is relative to fcc Pb, hcp Hf and orthorhombic S₈.", "Our list of phases has no other structure of this formula, so none was compared."], "caution": "Some of these results are doubtful; see the notes after them.", "structure": {"cell": {"a": 9.181, "b": 3.765, "c": 14.055}, "sites": [["Pb", "4c", 0.0249, 0.25, 0.1734], ["Hf", "4c", 0.1644, 0.25, 0.5492], ["S", "4c", 0.0107, 0.25, 0.3961], ["S", "4c", 0.1725, 0.25, 0.9911], ["S", "4c", 0.2696, 0.25, 0.7131]], "relaxed_in": "r²SCAN", "before_relaxation": {"source": "a measured one from the Crystallography Open Database", "space_group": "Pnma", "cell": {"a": 8.988, "b": 3.739, "c": 13.924}, "sites": [["Pb", "4c", 0.0151, 0.25, 0.1741], ["Hf", "4c", 0.1661, 0.25, 0.5506], ["S", "4c", 0.013, 0.25, 0.3948], ["S", "4c", 0.1683, 0.25, 0.9902], ["S", "4c", 0.2731, 0.25, 0.7154]]}}, "values": {"formation_energy_eV_per_atom": -1.363, "energy_above_hull_meV_per_atom": 0, "cohesive_energy_eV_per_atom": 4.97, "band_gap_eV": 1.73, "gap_is_direct": true, "least_direct_gap_eV": 1.73, "density_g_per_cm3": 6.59, "volume_Å3_per_atom": 24.29, "magnetic_order": "none", "formation_energy_with_spin_orbit_eV_per_atom": -1.315, "band_gap_with_spin_orbit_eV": 1.65, "least_direct_gap_with_spin_orbit_eV": 1.73, "dimensions_of_bonding": 1, "is_polar": false, "nearest_neighbours_Å": {"Hf–S": 2.5, "Pb–S": 2.72}, "neighbours": {"Pb": "4 S (2 at 2.72, 1 at 2.90 and 1 at 3.13 Å) [PbS₄, all to one side, with angles of 80, 82, 87 and 154°; 2 more S at 3.49 Å]", "Hf": "6 S at 2.50 to 2.59 Å [HfS₆ octahedron, angles 85 to 96°]", "S1": "3 Hf (1 at 2.57 and 2 at 2.59 Å) and 1 Pb at 3.13 Å", "S2": "2 Hf at 2.54 Å (96° apart) and 1 Pb at 2.90 Å", "S3": "1 Hf at 2.50 Å and 2 Pb at 2.72 Å"}, "shortest_distances_of_other_pairs_Å": {"Pb–Pb": 3.77, "Hf–Hf": 3.77, "Pb–Hf": 3.84}, "lowest_mixture_of_other_formulas": [{"formula": "HfS2", "space_group": "P-3m1", "share_of_atoms": 0.6, "formation_energy_eV_per_atom": -1.804, "structure_is_from": "the Materials Project"}, {"formula": "PbS", "space_group": "Fm-3m", "share_of_atoms": 0.4, "formation_energy_eV_per_atom": -0.666, "structure_is_from": "the Materials Project"}], "energy_above_that_mixture_meV_per_atom": -14}, "measured": ["Measured at an unlisted temperature: a = 8.988 Å, b = 3.739 Å and c = 13.924 Å (Acta Crystallographica C 45, 847, 1989; COD 2020348). The relaxed volume is 3.8% larger. In the measured cell, the relaxed fractional coordinates put every atom within 0.09 Å of its measured place.", "Measured: density 6.84 g/cm³ (orthorhombic, X-ray density).", "Measured: volume 23.40 Å³/atom (diffraction)."], "notes_on_the_results": {"notes": ["Through its 4 S, Pb shares edges with 2 Hf, and corners with 2 Pb (Pb–S–Pb 87°) and 3 Hf. Through its 6 S, Hf shares edges with 2 Pb and 4 Hf, and corners with 3 Pb.", "The strongest bonds, judged by their lengths, form chains, and the shortest contact between those is Pb–S at 3.13 Å.", "The relaxed crystal is itself among the listed phases, one from the Materials Project, and the Materials Project or the COD lists a sample in its space group.", "No moments survive from a start with parallel spins.", "The band gap is direct, at a point near k = (0.13, 0, 0). Here k is in the reciprocal axes of the conventional cell.", "Spin–orbit coupling narrows the gap in r²SCAN little, if at all. In our tests on such compounds of Pb, Bi or Po, that gap was typically 20 to 30% narrower than HSE06's, which may itself be too wide."]}, "run_times": {"relaxation_and_ground_state": ["r²SCAN single point, 2 runs (20 atoms): 15 s (16 k-points) and 21 s (20 k-points, spin-polarised) on 4 vCPUs (Intel Xeon 6975P-C).", "r²SCAN relaxation, 2 runs (20 atoms): 19 s (84 k-points, 2 steps) and 64 s (20 k-points, 8 steps) on 4 vCPUs (Intel Xeon).", "r²SCAN single point with band energies, 2 runs (20 atoms, 20 k-points): 16 s (bands at 20 k-points) and 46 s (bands at 92 k-points) on 4 vCPUs.", "r²SCAN+SOC single point with band energies (20 atoms, 16 k-points, bands at 14 k-points): 76 s on 4 vCPUs (Intel Xeon 6975P-C).", "Together these used 17 vCPU-minutes."]}}